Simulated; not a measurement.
{"series": "H at one Si vacancy (at Si88, a vacancy of Si) in a stack of SiO₂ on strained Si₀.₇₅Ge₀.₂₅(001), by the number of passivating atoms", "what_changes": "the number of passivating atoms", "about": "These values are gathered from the members' own records, and the series may have further members that aren't given here. A pair of members is compared in the methods that have both. The methods disagree on it if two put it in opposite orders, each by more than any stated margin, and it's otherwise too close to tell if one is within that margin. Signs are counted likewise. A percentage is null where the mean size is within the margin. Agreement between methods doesn't show that they're right.", "quantities": [{"quantity": "the binding energy against the free atoms or radicals, in eV, with the Fermi level at mid-gap in Si₀.₇₅Ge₀.₂₅", "methods_and_checks": ["Plane-wave PAW DFT, with waves that fade out about a cutoff of 510 eV and end at 561, the one k-point (¼, ¼, ¼) and 0.01 eV of Gaussian smearing. The meta-GGA r²SCAN and the screened hybrid HSE06 each relaxed all the atoms, at a fixed lattice. The learned potential PET-MAD proposed the forms. Each defect is in its lowest held charge, and a group such as OH is whole unless a note says otherwise. A layer's band edges are calculated apart, in the same functional on a k-mesh, and lined up by the potential at its inner atoms. They are the bulk material's, and lack a thin layer's confinement, though a monolayer's are those of the lone sheet. A crystal's have r²SCAN's shift from spin–orbit coupling, which nothing else has, and a glass's lie in the tails of its bands. Against 10 measured activation energies of H₂'s reaction with dangling bonds and of the H's loss, with zero-point terms, HSE06 was 0.35 eV off on average (16% of their size). That missed our marks, but beat predicting no change between like cases. The others' mean misses were: HISS 0.36 eV (17%), r²SCAN 0.39 eV (18%). At the Si and Ge of a channel, its barriers counted from H₂ in the gas were on average 0.33 eV too low (21%), and its energies to free an H atom 0.48 eV too high (18%). Some of the measured barriers count from H₂ dissolved in the oxide, which could move that first error by 0.1 eV (6%) either way. Those are all in Si, SiGe, SiC or SiO₂, and no other material's, passivant's or step's energy was checked. r²SCAN's anharmonic X–H stretches were on average 2.6% from 12 measured ones, some of them on free surfaces. That failed our check, as it did no better between like cases than predicting no change. Against 10 measured levels of dangling bonds at Si and SiC under SiO₂, HSE06 was 0.58 eV off on average (28% of the gap). That failed our check, as it did no better between like cases than predicting no change. On Si its +1/0 levels were on average 0.31 eV too low (28%), and its 0/−1 levels 0.13 eV too high (12%). On SiC those of a C adatom over a second-layer C, which may not be the measured centre, were 2.01 eV too high (62%). Against 46 measured levels of main-group defects in bulk crystals, placed in the middle of such stacks' channels, HSE06 gave a value for 43, and was 0.13 eV off on average (7% of the gap). That missed our marks, but beat predicting no change between like cases. Against 24 measured levels of transition metals placed likewise, HSE06 was 0.18 eV off on average (13% of the gap). That passed our check. Against 9 measured levels in insulators, which are less surely assigned, HSE06 gave a value for 7, and was 0.54 eV off on average (8% of the insulator's calculated gap), mostly too low. That missed our marks, but beat predicting no change between like cases. Against 36 measured valence offsets at insulators, HSE06 was 0.73 eV off on average (36% of their size), mostly too low. That missed our marks, but beat predicting no change between like cases. HSE06's isotropic hyperfine couplings were a median of 22% from 9 measured ones. That missed our marks, but beat predicting no change between like cases. On SiO₂ on strained Si₀.₇₅Ge₀.₂₅(001): The disorder of so small a cell leaves a built-in field of about 0.5 V/nm in the film, in HSE06, which shifts its levels with depth. The alloy's order has two planes of pure Si and two of half Ge in turn, which a trend with depth will follow. The three planes beside interface 2 have no Ge."], "members": [{"member": "H", "note": "At mid-gap HSE06 has the charge −1 when bare, and −1 with the passivant. Bare: In HSE06's charge +2 every held start rebonded, so that the defect left the site at which it was made, or spread into the glass. A level to a charge that stayed includes that rearrangement, which needn't be undone when the carrier returns. Bare: In r²SCAN charge +1 lies 0.78 eV lower, by its relaxation alone, once the defect has moved to a site nearby, which isn't counted here. Bare: In r²SCAN charge 0 lies 0.47 eV lower, by its relaxation alone, once the defect has moved to a site nearby, which isn't counted here. Bare: In r²SCAN charge −1 lies 0.62 eV lower, by its relaxation alone, once the defect has moved to a site nearby, which isn't counted here. Bare: In r²SCAN charge −2 lies 0.64 eV lower, by its relaxation alone, once the defect has moved to a site nearby, which isn't counted here. Bare: In HSE06 these atoms have left their sites in the clean stack, by up to 1.6 Å: in charge 0 and −1, Si96. The energies and levels of such a charge include that rearrangement. Bare: In charge 0 and −1 the atoms ended in different forms in HSE06 and r²SCAN, so part of their difference is one of structure. With the passivant: In r²SCAN charge −1 lies 1.00 eV lower, by its relaxation alone, once the defect has moved to a site nearby, which r²SCAN's values leave out and the other functionals' include. So its levels and U with that charge don't compare with theirs. With the passivant: In HSE06's charge +1, 0 and −1 a neighbouring Si has moved into the vacant site and left its own, which makes another defect. With the passivant: In charge +1 and 0 the atoms ended in different forms in HSE06 and r²SCAN, so part of their difference is one of structure.", "HSE06": 3.67, "HISS": 3.84, "r²SCAN": 3.56}, {"member": "2 H", "note": "At mid-gap HSE06 has the charge −1 when bare, and 0 with the passivant. Bare: In HSE06's charge +2 every held start rebonded, so that the defect left the site at which it was made, or spread into the glass. A level to a charge that stayed includes that rearrangement, which needn't be undone when the carrier returns. Bare: In r²SCAN charge +1 lies 0.78 eV lower, by its relaxation alone, once the defect has moved to a site nearby, which isn't counted here. Bare: In r²SCAN charge 0 lies 0.47 eV lower, by its relaxation alone, once the defect has moved to a site nearby, which isn't counted here. Bare: In r²SCAN charge −1 lies 0.62 eV lower, by its relaxation alone, once the defect has moved to a site nearby, which isn't counted here. Bare: In r²SCAN charge −2 lies 0.64 eV lower, by its relaxation alone, once the defect has moved to a site nearby, which isn't counted here. Bare: In HSE06 these atoms have left their sites in the clean stack, by up to 1.6 Å: in charge 0 and −1, Si96. The energies and levels of such a charge include that rearrangement. Bare: In charge 0 and −1 the atoms ended in different forms in HSE06 and r²SCAN, so part of their difference is one of structure.", "HSE06": 6.11, "HISS": 6.42, "r²SCAN": 6.08}, {"member": "3 H", "note": "At mid-gap HSE06 has the charge −1 when bare, and 0 with the passivant. Bare: In HSE06's charge +2 every held start rebonded, so that the defect left the site at which it was made, or spread into the glass. A level to a charge that stayed includes that rearrangement, which needn't be undone when the carrier returns. Bare: In r²SCAN charge +1 lies 0.78 eV lower, by its relaxation alone, once the defect has moved to a site nearby, which isn't counted here. Bare: In r²SCAN charge 0 lies 0.47 eV lower, by its relaxation alone, once the defect has moved to a site nearby, which isn't counted here. Bare: In r²SCAN charge −1 lies 0.62 eV lower, by its relaxation alone, once the defect has moved to a site nearby, which isn't counted here. Bare: In r²SCAN charge −2 lies 0.64 eV lower, by its relaxation alone, once the defect has moved to a site nearby, which isn't counted here. Bare: In HSE06 these atoms have left their sites in the clean stack, by up to 1.6 Å: in charge 0 and −1, Si96. The energies and levels of such a charge include that rearrangement. Bare: In charge 0 and −1 the atoms ended in different forms in HSE06 and r²SCAN, so part of their difference is one of structure.", "HSE06": 8.98, "HISS": 9.53, "r²SCAN": 9.08}, {"member": "4 H", "note": "At mid-gap HSE06 has the charge −1 when bare, and 0 with the passivant. Bare: In HSE06's charge +2 every held start rebonded, so that the defect left the site at which it was made, or spread into the glass. A level to a charge that stayed includes that rearrangement, which needn't be undone when the carrier returns. Bare: In r²SCAN charge +1 lies 0.78 eV lower, by its relaxation alone, once the defect has moved to a site nearby, which isn't counted here. Bare: In r²SCAN charge 0 lies 0.47 eV lower, by its relaxation alone, once the defect has moved to a site nearby, which isn't counted here. Bare: In r²SCAN charge −1 lies 0.62 eV lower, by its relaxation alone, once the defect has moved to a site nearby, which isn't counted here. Bare: In r²SCAN charge −2 lies 0.64 eV lower, by its relaxation alone, once the defect has moved to a site nearby, which isn't counted here. Bare: In HSE06 these atoms have left their sites in the clean stack, by up to 1.6 Å: in charge 0 and −1, Si96. The energies and levels of such a charge include that rearrangement. Bare: In charge 0 and −1 the atoms ended in different forms in HSE06 and r²SCAN, so part of their difference is one of structure.", "HSE06": 11.91, "HISS": 12.55, "r²SCAN": 12.02}], "agreement": {"margin": 0.05, "all methods": {"on_each_member's_sign": {"agree": 4, "disagree": 0}, "on_each_pair's_order": {"agree": 6, "disagree": 0}}, "HISS against HSE06": {"on_each_member's_sign": {"agree": 4, "disagree": 0}, "on_each_pair's_order": {"agree": 6, "disagree": 0}, "mean_difference": 0.417, "mean_absolute_difference_as_percent_of_the_mean_size": 5.4, "mean_absolute_difference_in_changes_between_members_as_percent_of_their_mean_size": 6.0}, "r²SCAN against HSE06": {"on_each_member's_sign": {"agree": 4, "disagree": 0}, "on_each_pair's_order": {"agree": 6, "disagree": 0}, "mean_difference": 0.0175, "mean_absolute_difference_as_percent_of_the_mean_size": 1.1, "mean_absolute_difference_in_changes_between_members_as_percent_of_their_mean_size": 2.9}}}, {"quantity": "the energy that passivation takes up, in eV, with atoms exchanged with their elements and the Fermi level at mid-gap in Si₀.₇₅Ge₀.₂₅", "methods_and_checks": ["Plane-wave PAW DFT, with waves that fade out about a cutoff of 510 eV and end at 561, the one k-point (¼, ¼, ¼) and 0.01 eV of Gaussian smearing. The meta-GGA r²SCAN and the screened hybrid HSE06 each relaxed all the atoms, at a fixed lattice. The learned potential PET-MAD proposed the forms. Each defect is in its lowest held charge, and a group such as OH is whole unless a note says otherwise. A layer's band edges are calculated apart, in the same functional on a k-mesh, and lined up by the potential at its inner atoms. They are the bulk material's, and lack a thin layer's confinement, though a monolayer's are those of the lone sheet. A crystal's have r²SCAN's shift from spin–orbit coupling, which nothing else has, and a glass's lie in the tails of its bands. Against 10 measured activation energies of H₂'s reaction with dangling bonds and of the H's loss, with zero-point terms, HSE06 was 0.35 eV off on average (16% of their size). That missed our marks, but beat predicting no change between like cases. The others' mean misses were: HISS 0.36 eV (17%), r²SCAN 0.39 eV (18%). At the Si and Ge of a channel, its barriers counted from H₂ in the gas were on average 0.33 eV too low (21%), and its energies to free an H atom 0.48 eV too high (18%). Some of the measured barriers count from H₂ dissolved in the oxide, which could move that first error by 0.1 eV (6%) either way. Those are all in Si, SiGe, SiC or SiO₂, and no other material's, passivant's or step's energy was checked. r²SCAN's anharmonic X–H stretches were on average 2.6% from 12 measured ones, some of them on free surfaces. That failed our check, as it did no better between like cases than predicting no change. Against 10 measured levels of dangling bonds at Si and SiC under SiO₂, HSE06 was 0.58 eV off on average (28% of the gap). That failed our check, as it did no better between like cases than predicting no change. On Si its +1/0 levels were on average 0.31 eV too low (28%), and its 0/−1 levels 0.13 eV too high (12%). On SiC those of a C adatom over a second-layer C, which may not be the measured centre, were 2.01 eV too high (62%). Against 46 measured levels of main-group defects in bulk crystals, placed in the middle of such stacks' channels, HSE06 gave a value for 43, and was 0.13 eV off on average (7% of the gap). That missed our marks, but beat predicting no change between like cases. Against 24 measured levels of transition metals placed likewise, HSE06 was 0.18 eV off on average (13% of the gap). That passed our check. Against 9 measured levels in insulators, which are less surely assigned, HSE06 gave a value for 7, and was 0.54 eV off on average (8% of the insulator's calculated gap), mostly too low. That missed our marks, but beat predicting no change between like cases. Against 36 measured valence offsets at insulators, HSE06 was 0.73 eV off on average (36% of their size), mostly too low. That missed our marks, but beat predicting no change between like cases. HSE06's isotropic hyperfine couplings were a median of 22% from 9 measured ones. That missed our marks, but beat predicting no change between like cases. On SiO₂ on strained Si₀.₇₅Ge₀.₂₅(001): The disorder of so small a cell leaves a built-in field of about 0.5 V/nm in the film, in HSE06, which shifts its levels with depth. The alloy's order has two planes of pure Si and two of half Ge in turn, which a trend with depth will follow. The three planes beside interface 2 have no Ge."], "members": [{"member": "H", "note": "At mid-gap HSE06 has the charge −1 when bare, and −1 with the passivant. Bare: In HSE06's charge +2 every held start rebonded, so that the defect left the site at which it was made, or spread into the glass. A level to a charge that stayed includes that rearrangement, which needn't be undone when the carrier returns. Bare: In r²SCAN charge +1 lies 0.78 eV lower, by its relaxation alone, once the defect has moved to a site nearby, which isn't counted here. Bare: In r²SCAN charge 0 lies 0.47 eV lower, by its relaxation alone, once the defect has moved to a site nearby, which isn't counted here. Bare: In r²SCAN charge −1 lies 0.62 eV lower, by its relaxation alone, once the defect has moved to a site nearby, which isn't counted here. Bare: In r²SCAN charge −2 lies 0.64 eV lower, by its relaxation alone, once the defect has moved to a site nearby, which isn't counted here. Bare: In HSE06 these atoms have left their sites in the clean stack, by up to 1.6 Å: in charge 0 and −1, Si96. The energies and levels of such a charge include that rearrangement. Bare: In charge 0 and −1 the atoms ended in different forms in HSE06 and r²SCAN, so part of their difference is one of structure. With the passivant: In r²SCAN charge −1 lies 1.00 eV lower, by its relaxation alone, once the defect has moved to a site nearby, which r²SCAN's values leave out and the other functionals' include. So its levels and U with that charge don't compare with theirs. With the passivant: In HSE06's charge +1, 0 and −1 a neighbouring Si has moved into the vacant site and left its own, which makes another defect. With the passivant: In charge +1 and 0 the atoms ended in different forms in HSE06 and r²SCAN, so part of their difference is one of structure.", "HSE06": -1.41, "HISS": -1.58, "r²SCAN": -1.23}, {"member": "2 H", "note": "At mid-gap HSE06 has the charge −1 when bare, and 0 with the passivant. Bare: In HSE06's charge +2 every held start rebonded, so that the defect left the site at which it was made, or spread into the glass. A level to a charge that stayed includes that rearrangement, which needn't be undone when the carrier returns. Bare: In r²SCAN charge +1 lies 0.78 eV lower, by its relaxation alone, once the defect has moved to a site nearby, which isn't counted here. Bare: In r²SCAN charge 0 lies 0.47 eV lower, by its relaxation alone, once the defect has moved to a site nearby, which isn't counted here. Bare: In r²SCAN charge −1 lies 0.62 eV lower, by its relaxation alone, once the defect has moved to a site nearby, which isn't counted here. Bare: In r²SCAN charge −2 lies 0.64 eV lower, by its relaxation alone, once the defect has moved to a site nearby, which isn't counted here. Bare: In HSE06 these atoms have left their sites in the clean stack, by up to 1.6 Å: in charge 0 and −1, Si96. The energies and levels of such a charge include that rearrangement. Bare: In charge 0 and −1 the atoms ended in different forms in HSE06 and r²SCAN, so part of their difference is one of structure.", "HSE06": -1.58, "HISS": -1.9, "r²SCAN": -1.41}, {"member": "3 H", "note": "At mid-gap HSE06 has the charge −1 when bare, and 0 with the passivant. Bare: In HSE06's charge +2 every held start rebonded, so that the defect left the site at which it was made, or spread into the glass. A level to a charge that stayed includes that rearrangement, which needn't be undone when the carrier returns. Bare: In r²SCAN charge +1 lies 0.78 eV lower, by its relaxation alone, once the defect has moved to a site nearby, which isn't counted here. Bare: In r²SCAN charge 0 lies 0.47 eV lower, by its relaxation alone, once the defect has moved to a site nearby, which isn't counted here. Bare: In r²SCAN charge −1 lies 0.62 eV lower, by its relaxation alone, once the defect has moved to a site nearby, which isn't counted here. Bare: In r²SCAN charge −2 lies 0.64 eV lower, by its relaxation alone, once the defect has moved to a site nearby, which isn't counted here. Bare: In HSE06 these atoms have left their sites in the clean stack, by up to 1.6 Å: in charge 0 and −1, Si96. The energies and levels of such a charge include that rearrangement. Bare: In charge 0 and −1 the atoms ended in different forms in HSE06 and r²SCAN, so part of their difference is one of structure.", "HSE06": -2.19, "HISS": -2.74, "r²SCAN": -2.08}, {"member": "4 H", "note": "At mid-gap HSE06 has the charge −1 when bare, and 0 with the passivant. Bare: In HSE06's charge +2 every held start rebonded, so that the defect left the site at which it was made, or spread into the glass. A level to a charge that stayed includes that rearrangement, which needn't be undone when the carrier returns. Bare: In r²SCAN charge +1 lies 0.78 eV lower, by its relaxation alone, once the defect has moved to a site nearby, which isn't counted here. Bare: In r²SCAN charge 0 lies 0.47 eV lower, by its relaxation alone, once the defect has moved to a site nearby, which isn't counted here. Bare: In r²SCAN charge −1 lies 0.62 eV lower, by its relaxation alone, once the defect has moved to a site nearby, which isn't counted here. Bare: In r²SCAN charge −2 lies 0.64 eV lower, by its relaxation alone, once the defect has moved to a site nearby, which isn't counted here. Bare: In HSE06 these atoms have left their sites in the clean stack, by up to 1.6 Å: in charge 0 and −1, Si96. The energies and levels of such a charge include that rearrangement. Bare: In charge 0 and −1 the atoms ended in different forms in HSE06 and r²SCAN, so part of their difference is one of structure.", "HSE06": -2.85, "HISS": -3.5, "r²SCAN": -2.68}], "agreement": {"margin": 0.05, "all methods": {"on_each_member's_sign": {"agree": 4, "disagree": 0}, "on_each_pair's_order": {"agree": 6, "disagree": 0}}, "HISS against HSE06": {"on_each_member's_sign": {"agree": 4, "disagree": 0}, "on_each_pair's_order": {"agree": 6, "disagree": 0}, "mean_difference": -0.423, "mean_absolute_difference_as_percent_of_the_mean_size": 21.0, "mean_absolute_difference_in_changes_between_members_as_percent_of_their_mean_size": 33.9}, "r²SCAN against HSE06": {"on_each_member's_sign": {"agree": 4, "disagree": 0}, "on_each_pair's_order": {"agree": 6, "disagree": 0}, "mean_difference": 0.157, "mean_absolute_difference_as_percent_of_the_mean_size": 7.8, "mean_absolute_difference_in_changes_between_members_as_percent_of_their_mean_size": 4.3}}}, {"quantity": "the level +1/0 with the passivant, in eV over the valence edge of Si₀.₇₅Ge₀.₂₅", "methods_and_checks": ["Plane-wave PAW DFT, with waves that fade out about a cutoff of 510 eV and end at 561, the one k-point (¼, ¼, ¼) and 0.01 eV of Gaussian smearing. The meta-GGA r²SCAN and the screened hybrid HSE06 each relaxed all the atoms, at a fixed lattice. The learned potential PET-MAD proposed the forms. Each defect is in its lowest held charge, and a group such as OH is whole unless a note says otherwise. A layer's band edges are calculated apart, in the same functional on a k-mesh, and lined up by the potential at its inner atoms. They are the bulk material's, and lack a thin layer's confinement, though a monolayer's are those of the lone sheet. A crystal's have r²SCAN's shift from spin–orbit coupling, which nothing else has, and a glass's lie in the tails of its bands. Against 10 measured activation energies of H₂'s reaction with dangling bonds and of the H's loss, with zero-point terms, HSE06 was 0.35 eV off on average (16% of their size). That missed our marks, but beat predicting no change between like cases. The others' mean misses were: HISS 0.36 eV (17%), r²SCAN 0.39 eV (18%). At the Si and Ge of a channel, its barriers counted from H₂ in the gas were on average 0.33 eV too low (21%), and its energies to free an H atom 0.48 eV too high (18%). Some of the measured barriers count from H₂ dissolved in the oxide, which could move that first error by 0.1 eV (6%) either way. Those are all in Si, SiGe, SiC or SiO₂, and no other material's, passivant's or step's energy was checked. r²SCAN's anharmonic X–H stretches were on average 2.6% from 12 measured ones, some of them on free surfaces. That failed our check, as it did no better between like cases than predicting no change. Against 10 measured levels of dangling bonds at Si and SiC under SiO₂, HSE06 was 0.58 eV off on average (28% of the gap). That failed our check, as it did no better between like cases than predicting no change. On Si its +1/0 levels were on average 0.31 eV too low (28%), and its 0/−1 levels 0.13 eV too high (12%). On SiC those of a C adatom over a second-layer C, which may not be the measured centre, were 2.01 eV too high (62%). Against 46 measured levels of main-group defects in bulk crystals, placed in the middle of such stacks' channels, HSE06 gave a value for 43, and was 0.13 eV off on average (7% of the gap). That missed our marks, but beat predicting no change between like cases. Against 24 measured levels of transition metals placed likewise, HSE06 was 0.18 eV off on average (13% of the gap). That passed our check. Against 9 measured levels in insulators, which are less surely assigned, HSE06 gave a value for 7, and was 0.54 eV off on average (8% of the insulator's calculated gap), mostly too low. That missed our marks, but beat predicting no change between like cases. Against 36 measured valence offsets at insulators, HSE06 was 0.73 eV off on average (36% of their size), mostly too low. That missed our marks, but beat predicting no change between like cases. HSE06's isotropic hyperfine couplings were a median of 22% from 9 measured ones. That missed our marks, but beat predicting no change between like cases. On SiO₂ on strained Si₀.₇₅Ge₀.₂₅(001): The disorder of so small a cell leaves a built-in field of about 0.5 V/nm in the film, in HSE06, which shifts its levels with depth. The alloy's order has two planes of pure Si and two of half Ge in turn, which a trend with depth will follow. The three planes beside interface 2 have no Ge."], "members": [{"member": "H", "note": "Bare: In HSE06's charge +2 every held start rebonded, so that the defect left the site at which it was made, or spread into the glass. A level to a charge that stayed includes that rearrangement, which needn't be undone when the carrier returns. Bare: In r²SCAN charge +1 lies 0.78 eV lower, by its relaxation alone, once the defect has moved to a site nearby, which isn't counted here. Bare: In r²SCAN charge 0 lies 0.47 eV lower, by its relaxation alone, once the defect has moved to a site nearby, which isn't counted here. Bare: In r²SCAN charge −1 lies 0.62 eV lower, by its relaxation alone, once the defect has moved to a site nearby, which isn't counted here. Bare: In r²SCAN charge −2 lies 0.64 eV lower, by its relaxation alone, once the defect has moved to a site nearby, which isn't counted here. Bare: In HSE06 these atoms have left their sites in the clean stack, by up to 1.6 Å: in charge 0 and −1, Si96. The energies and levels of such a charge include that rearrangement. Bare: In charge 0 and −1 the atoms ended in different forms in HSE06 and r²SCAN, so part of their difference is one of structure. With the passivant: In r²SCAN charge −1 lies 1.00 eV lower, by its relaxation alone, once the defect has moved to a site nearby, which r²SCAN's values leave out and the other functionals' include. So its levels and U with that charge don't compare with theirs. With the passivant: In HSE06's charge +1, 0 and −1 a neighbouring Si has moved into the vacant site and left its own, which makes another defect. With the passivant: In charge +1 and 0 the atoms ended in different forms in HSE06 and r²SCAN, so part of their difference is one of structure.", "HSE06": -0.29, "HISS": -0.3, "TASK": -0.43, "r²SCAN": -0.39}, {"member": "3 H", "note": "Bare: In HSE06's charge +2 every held start rebonded, so that the defect left the site at which it was made, or spread into the glass. A level to a charge that stayed includes that rearrangement, which needn't be undone when the carrier returns. Bare: In r²SCAN charge +1 lies 0.78 eV lower, by its relaxation alone, once the defect has moved to a site nearby, which isn't counted here. Bare: In r²SCAN charge 0 lies 0.47 eV lower, by its relaxation alone, once the defect has moved to a site nearby, which isn't counted here. Bare: In r²SCAN charge −1 lies 0.62 eV lower, by its relaxation alone, once the defect has moved to a site nearby, which isn't counted here. Bare: In r²SCAN charge −2 lies 0.64 eV lower, by its relaxation alone, once the defect has moved to a site nearby, which isn't counted here. Bare: In HSE06 these atoms have left their sites in the clean stack, by up to 1.6 Å: in charge 0 and −1, Si96. The energies and levels of such a charge include that rearrangement. Bare: In charge 0 and −1 the atoms ended in different forms in HSE06 and r²SCAN, so part of their difference is one of structure.", "HSE06": -0.21, "HISS": -0.12, "TASK": -0.49, "r²SCAN": -0.35}], "agreement": {"margin": 0.05, "HISS against HSE06": {"on_each_member's_sign": {"agree": 2, "disagree": 0}, "on_each_pair's_order": {"agree": 1, "disagree": 0}, "mean_difference": 0.04, "mean_absolute_difference_as_percent_of_the_mean_size": 20.0, "mean_absolute_difference_in_changes_between_members_as_percent_of_their_mean_size": 125.0}, "TASK against HSE06": {"on_each_member's_sign": {"agree": 2, "disagree": 0}, "on_each_pair's_order": {"agree": 0, "disagree": 1}, "mean_difference": -0.21, "mean_absolute_difference_as_percent_of_the_mean_size": 84.0, "mean_absolute_difference_in_changes_between_members_as_percent_of_their_mean_size": 175.0}, "r²SCAN against HSE06": {"on_each_member's_sign": {"agree": 2, "disagree": 0}, "on_each_pair's_order": {"agree": 0, "disagree": 0, "too_close_to_tell": 1}, "mean_difference": -0.12, "mean_absolute_difference_as_percent_of_the_mean_size": 48.0, "mean_absolute_difference_in_changes_between_members_as_percent_of_their_mean_size": 50.0}}}, {"quantity": "the level 0/−1 with the passivant, in eV over the valence edge of Si₀.₇₅Ge₀.₂₅", "methods_and_checks": ["Plane-wave PAW DFT, with waves that fade out about a cutoff of 510 eV and end at 561, the one k-point (¼, ¼, ¼) and 0.01 eV of Gaussian smearing. The meta-GGA r²SCAN and the screened hybrid HSE06 each relaxed all the atoms, at a fixed lattice. The learned potential PET-MAD proposed the forms. Each defect is in its lowest held charge, and a group such as OH is whole unless a note says otherwise. A layer's band edges are calculated apart, in the same functional on a k-mesh, and lined up by the potential at its inner atoms. They are the bulk material's, and lack a thin layer's confinement, though a monolayer's are those of the lone sheet. A crystal's have r²SCAN's shift from spin–orbit coupling, which nothing else has, and a glass's lie in the tails of its bands. Against 10 measured activation energies of H₂'s reaction with dangling bonds and of the H's loss, with zero-point terms, HSE06 was 0.35 eV off on average (16% of their size). That missed our marks, but beat predicting no change between like cases. The others' mean misses were: HISS 0.36 eV (17%), r²SCAN 0.39 eV (18%). At the Si and Ge of a channel, its barriers counted from H₂ in the gas were on average 0.33 eV too low (21%), and its energies to free an H atom 0.48 eV too high (18%). Some of the measured barriers count from H₂ dissolved in the oxide, which could move that first error by 0.1 eV (6%) either way. Those are all in Si, SiGe, SiC or SiO₂, and no other material's, passivant's or step's energy was checked. r²SCAN's anharmonic X–H stretches were on average 2.6% from 12 measured ones, some of them on free surfaces. That failed our check, as it did no better between like cases than predicting no change. Against 10 measured levels of dangling bonds at Si and SiC under SiO₂, HSE06 was 0.58 eV off on average (28% of the gap). That failed our check, as it did no better between like cases than predicting no change. On Si its +1/0 levels were on average 0.31 eV too low (28%), and its 0/−1 levels 0.13 eV too high (12%). On SiC those of a C adatom over a second-layer C, which may not be the measured centre, were 2.01 eV too high (62%). Against 46 measured levels of main-group defects in bulk crystals, placed in the middle of such stacks' channels, HSE06 gave a value for 43, and was 0.13 eV off on average (7% of the gap). That missed our marks, but beat predicting no change between like cases. Against 24 measured levels of transition metals placed likewise, HSE06 was 0.18 eV off on average (13% of the gap). That passed our check. Against 9 measured levels in insulators, which are less surely assigned, HSE06 gave a value for 7, and was 0.54 eV off on average (8% of the insulator's calculated gap), mostly too low. That missed our marks, but beat predicting no change between like cases. Against 36 measured valence offsets at insulators, HSE06 was 0.73 eV off on average (36% of their size), mostly too low. That missed our marks, but beat predicting no change between like cases. HSE06's isotropic hyperfine couplings were a median of 22% from 9 measured ones. That missed our marks, but beat predicting no change between like cases. On SiO₂ on strained Si₀.₇₅Ge₀.₂₅(001): The disorder of so small a cell leaves a built-in field of about 0.5 V/nm in the film, in HSE06, which shifts its levels with depth. The alloy's order has two planes of pure Si and two of half Ge in turn, which a trend with depth will follow. The three planes beside interface 2 have no Ge."], "members": [{"member": "H", "note": "Bare: In HSE06's charge +2 every held start rebonded, so that the defect left the site at which it was made, or spread into the glass. A level to a charge that stayed includes that rearrangement, which needn't be undone when the carrier returns. Bare: In r²SCAN charge +1 lies 0.78 eV lower, by its relaxation alone, once the defect has moved to a site nearby, which isn't counted here. Bare: In r²SCAN charge 0 lies 0.47 eV lower, by its relaxation alone, once the defect has moved to a site nearby, which isn't counted here. Bare: In r²SCAN charge −1 lies 0.62 eV lower, by its relaxation alone, once the defect has moved to a site nearby, which isn't counted here. Bare: In r²SCAN charge −2 lies 0.64 eV lower, by its relaxation alone, once the defect has moved to a site nearby, which isn't counted here. Bare: In HSE06 these atoms have left their sites in the clean stack, by up to 1.6 Å: in charge 0 and −1, Si96. The energies and levels of such a charge include that rearrangement. Bare: In charge 0 and −1 the atoms ended in different forms in HSE06 and r²SCAN, so part of their difference is one of structure. With the passivant: In r²SCAN charge −1 lies 1.00 eV lower, by its relaxation alone, once the defect has moved to a site nearby, which r²SCAN's values leave out and the other functionals' include. So its levels and U with that charge don't compare with theirs. With the passivant: In HSE06's charge +1, 0 and −1 a neighbouring Si has moved into the vacant site and left its own, which makes another defect. With the passivant: In charge +1 and 0 the atoms ended in different forms in HSE06 and r²SCAN, so part of their difference is one of structure.", "HSE06": 0.35, "HISS": 0.66, "TASK": 0.17, "r²SCAN": 0.18}, {"member": "2 H", "note": "Bare: In HSE06's charge +2 every held start rebonded, so that the defect left the site at which it was made, or spread into the glass. A level to a charge that stayed includes that rearrangement, which needn't be undone when the carrier returns. Bare: In r²SCAN charge +1 lies 0.78 eV lower, by its relaxation alone, once the defect has moved to a site nearby, which isn't counted here. Bare: In r²SCAN charge 0 lies 0.47 eV lower, by its relaxation alone, once the defect has moved to a site nearby, which isn't counted here. Bare: In r²SCAN charge −1 lies 0.62 eV lower, by its relaxation alone, once the defect has moved to a site nearby, which isn't counted here. Bare: In r²SCAN charge −2 lies 0.64 eV lower, by its relaxation alone, once the defect has moved to a site nearby, which isn't counted here. Bare: In HSE06 these atoms have left their sites in the clean stack, by up to 1.6 Å: in charge 0 and −1, Si96. The energies and levels of such a charge include that rearrangement. Bare: In charge 0 and −1 the atoms ended in different forms in HSE06 and r²SCAN, so part of their difference is one of structure.", "HSE06": 0.65, "HISS": 0.86, "TASK": 0.42, "r²SCAN": 0.36}, {"member": "3 H", "note": "Bare: In HSE06's charge +2 every held start rebonded, so that the defect left the site at which it was made, or spread into the glass. A level to a charge that stayed includes that rearrangement, which needn't be undone when the carrier returns. Bare: In r²SCAN charge +1 lies 0.78 eV lower, by its relaxation alone, once the defect has moved to a site nearby, which isn't counted here. Bare: In r²SCAN charge 0 lies 0.47 eV lower, by its relaxation alone, once the defect has moved to a site nearby, which isn't counted here. Bare: In r²SCAN charge −1 lies 0.62 eV lower, by its relaxation alone, once the defect has moved to a site nearby, which isn't counted here. Bare: In r²SCAN charge −2 lies 0.64 eV lower, by its relaxation alone, once the defect has moved to a site nearby, which isn't counted here. Bare: In HSE06 these atoms have left their sites in the clean stack, by up to 1.6 Å: in charge 0 and −1, Si96. The energies and levels of such a charge include that rearrangement. Bare: In charge 0 and −1 the atoms ended in different forms in HSE06 and r²SCAN, so part of their difference is one of structure.", "HSE06": 0.57, "HISS": 0.86, "TASK": 0.44, "r²SCAN": 0.36}], "agreement": {"margin": 0.05, "HISS against HSE06": {"on_each_member's_sign": {"agree": 3, "disagree": 0}, "on_each_pair's_order": {"agree": 2, "disagree": 0, "too_close_to_tell": 1}, "mean_difference": 0.27, "mean_absolute_difference_as_percent_of_the_mean_size": 51.6, "mean_absolute_difference_in_changes_between_members_as_percent_of_their_mean_size": 33.3}, "TASK against HSE06": {"on_each_member's_sign": {"agree": 3, "disagree": 0}, "on_each_pair's_order": {"agree": 2, "disagree": 0, "too_close_to_tell": 1}, "mean_difference": -0.18, "mean_absolute_difference_as_percent_of_the_mean_size": 34.4, "mean_absolute_difference_in_changes_between_members_as_percent_of_their_mean_size": 33.3}, "r²SCAN against HSE06": {"on_each_member's_sign": {"agree": 3, "disagree": 0}, "on_each_pair's_order": {"agree": 2, "disagree": 0, "too_close_to_tell": 1}, "mean_difference": -0.223, "mean_absolute_difference_as_percent_of_the_mean_size": 42.7, "mean_absolute_difference_in_changes_between_members_as_percent_of_their_mean_size": 40.0}}}]}